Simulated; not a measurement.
{"formula": "NbV3Sn2C2", "space_group": "P3m1", "property": "plasma frequency and Fermi velocity", "method": {"name": "r²SCAN", "program": "The DFT code and BoltzTraP2 26.3.1", "known_error": "In our tests on 28 metals, its plasma frequencies missed the measured ones by 13% in the median and were mostly too high, most of all in the magnets Fe and FeSn, at 1.7 and 2.6 times the measured."}, "notes": ["BoltzTraP2 interpolated the bands from 654 irreducible k-points. The sums over the Fermi surface are at 300 K, without spin–orbit coupling. The plasma frequency is Drude's, unscreened. All electrons are taken to have one mean free path λ, which isn't calculated. Correlations that make electrons heavier are left out.", "These are the figures of the magnetic order that is given, and can change much with that order.", "The remaining notes are on the crystal's structure and ground state.", "r²SCAN puts grey tin, the reference for Sn, about 0.1 eV per atom too far below white tin, the metal (against the real difference in Mehl et al., arXiv:2010.07168). So a metal's formation energy can be about 0.1 eV too high for each Sn atom, as our fit to measured intermetallics also finds, with a wide scatter. That changes its energy above the hull only where elemental Sn is a competing phase."], "caution": "The crystal's structure or ground state is in some doubt; see the notes after the results.", "values": {"plasma_frequency_eV": 4.3, "rms_fermi_velocity_1e5_m_per_s": 4.35, "resistivity_times_mean_free_path_1e-16_ohm_m2": 12.5, "lowest_plasma_frequency_eV": 2.49, "highest_plasma_frequency_eV": 4.96, "resistivity_times_mean_free_path_along_best_axis_1e-16_ohm_m2": 9.24, "resistivity_times_mean_free_path_along_worst_axis_1e-16_ohm_m2": 42.0}, "structure": {"cell": {"a": 3.145, "c": 13.162}, "sites": [["Nb", "1a", 0, 0, 0], ["V", "1a", 0, 0, 0.3496], ["V", "1b", "1/3", "2/3", 0.4955], ["V", "1b", "1/3", "2/3", 0.8343], ["Sn", "1a", 0, 0, 0.6658], ["Sn", "1b", "1/3", "2/3", 0.1804], ["C", "1c", "2/3", "1/3", 0.4226], ["C", "1c", "2/3", "1/3", 0.9064]], "relaxed_in": "r²SCAN", "starting_structure": "a calculated one from the Open Quantum Materials Database"}, "ground_state": {"method": "r²SCAN", "program": "dft", "energy_above_hull_meV_per_atom": 42, "magnetic_order": "antiferromagnetic", "kind_of_order_is_decided_in_this_method": false}, "notes_on_the_results": {"notes": ["The plasma frequency is 4.96 eV in the ab plane and 2.49 along c, with a root mean square of 4.30. On their own k-mesh, these sums have 0.53 states per eV and atom at the Fermi level.", "The resistivity times λ is 9.24 × 10⁻¹⁶ Ω m² in the ab plane and 42.0 along c, with a harmonic mean of 12.5.", "The remaining notes are on the crystal's structure and ground state.", "The magnetic order is undecided, since the lowest states are too close to rank with confidence. Only some starts reach its moments, and DFT often gives such a metal moments that the real one lacks, so this one's may not be real."]}, "run_times": {"this_property": ["r²SCAN single point with band energies, 8 runs (16 atoms, 486 k-points, spin-polarised): from 30 s (bands at 48 k-points) to 1.7 min (bands at 320 k-points) on 16 vCPUs (AMD EPYC), summing to 9.4 min.", "BoltzTraP2, band interpolation and Boltzmann transport, 4 runs (16 atoms, 20 bands): from 6 s (48 irreducible k-points) to 9 s (654 irreducible k-points) on 4 vCPUs, summing to 31 s.", "Together these used 2.5 vCPU-hours."]}}